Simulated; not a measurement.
{"material": "amorphous Hf₀.₈Si₀.₂O₂ on SiGe", "family": "amorphous insulators on silicon, germanium and other cubic channels", "design": {"channel": "SiGe", "host": "Hf", "guest": "Si", "share": 0.2, "nitrogen": 0}, "what": "band alignment of amorphous Hf₀.₈Si₀.₂O₂ and SiGe(001), as the mean of 10 stacks", "method": "A stack is periodic, with two abrupt interfaces on SiGe(001), and has no native oxide, interlayer, hydrogen or fixed charge. The insulator has just enough extra anions to take the electrons of the faces' cut bonds. The channel is an unstrained, ordered cell of eight atoms, and not a random alloy. The insulator was melted and quenched between the faces by the learned potential PET-MAD, with every mass set to 25 u, under restraints that keep the channel whole, its back bonds free of anions, the anions apart and the film unpolarised. Then r²SCAN relaxed it for up to about eight steps at one k-point, with the channel's inner planes held, and lined up the two sides by the potentials at their atoms. The insulator's edges are medians over 6 cells of the glass alone, which PET-MAD quenched and r²SCAN relaxed. They are from PBE0 with 1/ε∞ of exact exchange, in one snapshot of PET-MAD's zero-point and 300 K vibrations. The channel's edges are HSE06's at r²SCAN's lattice, with the valence edge raised as spin–orbit coupling raises r²SCAN's. The code is our DFT code, but for the channel's lattice and spin–orbit shift and the glass's ε∞, which are VASP's. The optical permittivity is from r²SCAN in VASP.", "check_against_measurements": {"summary": "This method failed its check, against internal photoemission from one group on 12 channels and photoemission from seven groups on silicon. Between channels, a change in the insulator's conduction edge over the channel's valence edge was 0.68 eV off (root mean square), where 0.5 was allowed and predicting no change gives 0.70. A change of insulator was 0.69 eV off for electrons, against 0.64, and 0.87 for holes, against 0.92. Without silica, both were about twice as far off as predicting no change. Against internal photoemission, the conduction edges of insulators other than silica lay 0.5 eV too low on silicon, on average, and 0.5 eV too high on germanium. Barriers for holes were 0.7 eV too high on average, and Al₂O₃'s and HfO₂'s on silicon 0.9 to 2.3 eV too high. Nine of the alloy channels weren't compared, SiGe among them. The channel's gap, which the barrier for electrons subtracts, is unchecked, as are the density, the permittivity and the bonds.", "properties": {}}, "caveats": ["The potential feels no long-range field, and it sets where the ions near the interface end up, and so the interface's dipole. Melting eight pairs again in r²SCAN moved their mean barriers by up to 0.7 eV, and the standard errors leave that out.", "A stack has a gap if r²SCAN gives it over 0.3 eV at its one k-point. The others are averaged in, and the mean is unsound if they are the majority.", "By our own rule, a cell is partly crystallised if its cations' strongest Bragg peak is over half a perfect crystal's. Glassy ones have 0.15 to 0.4 of it, and some lie between.", "The hybrid's gaps of these glasses can miss those of real films by about 2 eV either way. Silica's is 9.9 eV against a measured 8.9 (Afanas'ev and Stesmans, 2000)."], "percent_of_stacks_with_a_gap": 100.0, "channel_gap_ev": 0.881, "values": {"electron_barrier_ev": 2.363, "hole_barrier_ev": 3.356, "insulator_gap_ev": 6.599, "density_g_cm3": 7.285, "optical_permittivity": 3.51}, "standard_errors_of_sampling": {"electron_barrier_ev": 0.157, "hole_barrier_ev": 0.155, "insulator_gap_ev": 0.103, "density_g_cm3": 0.145, "optical_permittivity": 0.075}, "standard_deviation_between_stacks_ev": 0.437, "with_the_glass_edges_from": {"r2scan": {"electron_barrier_ev": 1.588, "hole_barrier_ev": 2.199}, "hse06": {"electron_barrier_ev": 1.986, "hole_barrier_ev": 2.918}, "dielectric_dependent_pbe0_at_rest": {"electron_barrier_ev": 2.456, "hole_barrier_ev": 3.581}}, "partly_crystallised_but_counted_with_the_rest": {"stacks": "0 of 10", "cells_of_the_glass": "0 of 6"}, "definitions": "The barrier for holes is the channel's valence edge less the insulator's, and that for electrons is the insulator's conduction edge less the channel's. By our own rule, the glass's valence edge passes over one filled level for every 20 anions, which in oxides usually puts it 0.2 to 0.7 eV under the highest, and with nitrogen can put it further. Its conduction edge passes over up to as many empty levels that are spread over fewer than ten atoms.", "run_times": ["r²SCAN and HSE06 on the channel's crystal in our DFT code (8 atoms): 40 s on 16 vCPUs (AMD EPYC).", "melt, quench and vibrations of the glass with PET-MAD, 6 runs (105 atoms): 2,193 to 2,435 s each on 4 vCPUs (AMD EPYC).", "r²SCAN relaxation of the glass in our DFT code, 6 runs (105 atoms): 224 to 977 s each on 16 vCPUs (AMD EPYC, Intel Xeon).", "levels of the glass in our DFT code, once with HSE06 and twice with dielectric-dependent PBE0, 6 runs (105 atoms): 405 to 776 s each on 16 vCPUs (AMD EPYC, Intel Xeon).", "melt and quench of the insulator on the channel with PET-MAD, 10 runs (224 atoms): 517 to 1,326 s each on 16 vCPUs (AMD EPYC, Intel Xeon).", "r²SCAN relaxation of the stack in our DFT code, 10 runs (224 atoms): 191 to 578 s each on 16 vCPUs (AMD EPYC, Intel Xeon)."]}